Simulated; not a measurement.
{"formula": "Ba4Ta2O9", "space_group": "P6_3/m", "property": "point defect", "of": {"defect": "interstitial H"}, "method": {"name": "r²SCAN supercell at one k-point, searched from several starting structures in PBEsol, relaxed in VASP, given its energies by single points in our DFT code, corrected for its size, and set against HSE06's band edges", "program": "VASP 6.6.1 for the supercells' structures, with our DFT code for their energies, our DFT code for the band edges and the permittivity, and pydefect 0.10.1 for the correction", "known_error": "Hydrogen's levels were 0.07 eV from measured ones on average in eight semiconductors, though in wide gaps it came out deep where a shallow state is also seen; formation energies were 0.5 eV off for Schottky and Frenkel pairs, nearly all in halides, and a like calculation of neutral oxygen vacancies was 0.8 eV off. All those tests but the oxygen vacancies' had VASP's energies for the supercells, and not our DFT code's. The cells weren't relaxed again in our DFT code, which would usually change the energies only slightly."}, "notes": ["Charges from +1 to −1 were calculated, in a supercell of 90 atoms whose images lie 10.6 Å apart. There, at one mean-value k-point, away from Γ, VASP relaxed twelve defect structures with PBEsol, and then, with r²SCAN, the best at each charge that the defect held. A relaxation stops, often at its first step in the second functional, once it is predicted to gain under 4 meV more in the first or 8 meV in the second, and that gain is counted. One that runs out of steps may have up to 50 meV left. The size correction (after Kumagai and Oba) uses a static permittivity of 13.6 to 18.7 by axis.", "Only its likeliest places were calculated, so a lower one may have been missed. Only the nearest neighbours are listed, so longer bonds may be left out. In such a compound of Ta, HSE06's gap may be too wide as well as too narrow, and the levels' depths err with it. The edges' error also passes into the formation energies of charged states, and of those with a shallow or localised carrier.", "The remaining notes are on the crystal's structure and ground state.", "In a wide-gap oxide of Ti, V, Nb, Ta, Mo or W, the gap in r²SCAN is typically 0 to 15% below the measured edge of absorption, by our tests."], "structure": {"cell": {"a": 6.095, "c": 16.528}, "sites": [["Ba", "2a", 0, 0, 0.25], ["Ba", "2b", 0, 0, 0], ["Ba", "4f", "1/3", "2/3", 0.1336], ["Ta", "4f", "1/3", "2/3", 0.6596], ["O", "6h", 0.4738, 0.046, 0.25], ["O", "12i", 0.1089, 0.3562, 0.6084]], "relaxed_in": "r²SCAN", "starting_structure": "a calculated one from the Materials Project"}, "values": {"host_band_gap_eV": 5.59, "stable_charges": [1, -1], "transition_levels": [{"charges": "+1/-1", "above_valence_band_eV": 3.5, "below_conduction_band_eV": 2.09}], "formation_energy_with_fermi_level_at_valence_band_top_eV": {"+1": -1.88, "-1": 5.12}, "formation_energy_with_fermi_level_in_mid_gap_eV": 0.92, "growth_for_these_energies": {"favours_the_defect": "most", "chemical_potentials_from_elements_at_0_K_eV": {"H": -0.71}, "in_equilibrium_with": ["H₂ gas at 1000 K and 1 bar"]}}, "ground_state": {"method": "r²SCAN", "program": "our DFT code", "energy_above_hull_meV_per_atom": 0, "magnetic_order": "none"}, "notes_on_the_results": {"notes": ["Aligned by the mean electrostatic potential, HSE06's valence-band top lies 0.73 eV below r²SCAN's, and its conduction-band bottom 0.30 eV above r²SCAN's, whose gap is 4.55 eV with the supercell's settings. These values leave out spin–orbit coupling, which hardly changes the ground state's gap. Unless it is said below, a deep level stays put while those edges move, so its depth changes by that edge's shift.", "The formation energies and levels are from single points in our DFT code with r²SCAN, at the same k-point, on the structures that VASP relaxed: the perfect cell's and the defect's at charges of +1, 0 and −1. The elements' energies are our DFT code's too, as the chemical potentials are. The structures, the spins and the orbitals that decide which states count are VASP's. So are r²SCAN's own gap and band edges above.", "The level (+1/−1) takes more than one electron at once (negative U), and there the charge 0 lies 1.06 eV higher.", "At a charge of +1, it has 1 O at 0.98 Å. At a charge of −1, it has 4 O at 2.67 to 2.90 Å and 4 Ba at 2.70 to 2.80 Å.", "With the Fermi level at the valence-band top, the formation energy is 2.68 eV at a charge of 0. By these runs that charge is never stable.", "H₂ is taken as no richer than at 1000 K and 1 bar, and all else is at 0 K. Steam and hydrogen's other gaseous compounds are counted only as solids at 0 K, so in a crystal that hydrogen reduces easily the true formation energy is higher. With the Fermi level less than 1.88 eV above the valence-band top, or less than 0.47 eV below the conduction-band bottom, its energy is below zero, so it would form until it had pushed the Fermi level back.", "The remaining notes are on the crystal's structure and ground state.", "The crystal's relaxation began in space group P2_1/c with 60 atoms in the primitive cell, and ended within 0.03 Å of the higher symmetry of space group P6_3/m."]}, "run_times": {"this_property": ["Our DFT code, HSE06 single point with band energies (30 atoms, 18 k-points, bands at 1 k-point): 2.2 min on 16 vCPUs (AMD EPYC).", "Our DFT code, r²SCAN single point with band energies (30 atoms, 50 k-points, bands at 4 k-points): 20 s on 4 vCPUs (AMD EPYC).", "Our DFT code, r²SCAN DFPT Γ-point phonons, permittivity and Born charges with their ground state (30 atoms, 32 k-points, further k-points of its own for the field's response): 2.1 min on 16 vCPUs (AMD EPYC).", "pydefect, finite-size charge corrections, 12 runs: 2 to 4 s each on 4 vCPUs (AMD EPYC), summing to 41 s.", "Our DFT code, r²SCAN single point, 4 runs (1 k-point): from 37 s (90 atoms) to 3.0 min (91 atoms, spin-polarised) on 4 vCPUs (Intel Xeon), summing to 6.5 min.", "Its runs, timed or not, include those on the perfect crystal, and any on an element, but not those behind its hull of competing phases."]}}